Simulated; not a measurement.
{"pair": "Ni–Te", "atomic_numbers": [28, 52], "series": ["Short-range repulsion between Ni and another atom", "Short-range repulsion between Te and another atom"], "about": "The energy of two neutral atoms as they're pushed together, over that of the separate atoms in the same method. It sets how an ion scatters and slows in plasma etching, sputtering and implantation. Each value is that of the lowest electronic state found with the nuclei at rest. A real collision can be too fast to stay in that state, and can eject electrons, and in a solid the neighbours change the last few eV.", "method": "All-electron calculations in PySCF, spin-unrestricted, with scalar relativity (spin-free X2C), Gaussian nuclei, density fitting and no spin–orbit coupling. The basis is Dyall's uncontracted all-electron triple-zeta one, to which we added even-tempered diffuse functions, and d and f functions in its gaps. It has no counterpoise correction. Of the functionals, r²SCAN is the main one, and only ωB97M-V has a term for dispersion.", "search": "At each distance r²SCAN searched the spins and the numbers of filled σ, π, δ and φ orbitals, in the like double-zeta basis, with real orbitals and the symmetry C2v. It moved one electron at a time, tried the neighbouring distances' configurations and orbitals, and tried opposite spins on the two atoms. The other methods ranked up to twelve of its configurations within 2 eV of its lowest, in that basis. Its own lowest few and each of theirs were then run in the triple-zeta basis, where each method gives its lowest. They all start from r²SCAN's orbitals, so they can miss a state that it puts higher or lacks, as where Hartree–Fock would part the two spins further, or slide into another of the same symmetry. No solution's stability was tested, so one may be a saddle point, and too high. For each free atom, up to eight within 2 eV were run in every method. A d-block atom was also run from every high-spin filling of its s and d orbitals, and of their hybrids. Under about 100 eV, Hartree–Fock then made a like search of its own for the pair, and gives the lower of its two results. MP2 and CCSD(T) weren't run on that search's states.", "correlated_methods": "CCSD(T) is unrestricted MP2 in the triple-zeta basis, plus the difference between CCSD(T) and MP2 in the double-zeta one, without its highest empty orbitals. For the pair it's the lowest over the configurations that are lowest in r²SCAN, ωB97M-V or MP2. A run with an amplitude over 0.6 has broken down, and isn't counted, for the pair or for an atom. CCSD(T) also needs the same Hartree–Fock determinant in both bases. So under 100 eV it isn't given where a jump in the difference between their MP2 correlation energies suggests otherwise, as at about 0.2% of points. MP2 and CCSD(T) correlate the outer 32 of the 80 electrons, and are given only at distances where a gap still lies between those and the rest. In MP2 tests of four heavy pairs that freeze shallow shells, that raised the repulsion by up to 4% at 20 to 110 eV, and by up to 16% at a few eV.", "formulas": "ZBL, Kr–C and Molière aren't calculations of this pair. They're the general screened Coulomb formulas that simulators of sputtering and implantation use, with the last two on Firsov's screening length, as in SDTrimSP's manual (Mutzke et al., report IPP 2019-02).", "numerical_checks": "A sample of 89 pairs was searched again, about twice as widely. Atoms with open d shells are the hardest to search, and there is one such atom in 39 of those pairs, and two in 14. Of the sample's 1845 distances, the second search was over 0.05 eV lower at 5 (at worst by 0.08 eV, for Mg–La at 2.2 Å, or 4% of its energy of 2.11 eV), and the first at 4 (at worst by 0.12 eV, for Br–Zr at 2 Å, or 7.1% of its energy of -1.67 eV). At 24 test geometries of 12 pairs, a much finer grid, exact integrals on the same density, and dropping fewer nearly dependent functions each moved r²SCAN's repulsion by at most 0.004 eV, and at most 0.7%.", "lab_check": "This sort of pair hasn't been checked against measurements, which we have only for pairs of noble gases. Pairs of noble gases missed our check against 26 curves of 14 pairs, which were fitted to the scattering of fast beams between 1954 and 1974, and mostly come from one review (Leonas, Sov. Phys. Usp. 15, 266 (1973)). At the middles of those curves, from 0.4 to 78 eV, r²SCAN's closest approach is off by a mean 5.4% (the mark was 5%, the signed mean is +3.7% and the worst 13%), CCSD(T)'s by 5.4% and the ZBL formula's by 9.7%. In its changes between pairs, of a mean 0.61 Å, r²SCAN is off by 21% (the mark was a third), with the right sign in 219 of the 222 over 0.1 Å.", "doubts": ["Some of these results are doubtful; see the notes after them."], "free_atoms_in_r²SCAN": {"Ni": {"spin": 2, "highest_filled_level_eV": -4.99}, "Te": {"spin": 2, "highest_filled_level_eV": -5.5}}, "energies_eV": [{"distance_Å": 0.3, "r²SCAN": 8983.1, "LDA": 8960.2, "PBE0": 8977.7, "ωB97M-V": 8983.1, "Hartree–Fock": 8993.8, "MP2": 8993.9, "CCSD(T)": 8992.4, "ZBL": 9185.4, "Kr–C": 8828.2, "Molière": 9303.0}, {"distance_Å": 0.35, "r²SCAN": 6039.8, "LDA": 6019.7, "PBE0": 6035.7, "ωB97M-V": 6040.6, "Hartree–Fock": 6052.2, "ZBL": 6172.3, "Kr–C": 5934.0, "Molière": 6532.3}, {"distance_Å": 0.4, "r²SCAN": 4232.3, "LDA": 4215.6, "PBE0": 4228.9, "ωB97M-V": 4233.1, "Hartree–Fock": 4242.4, "ZBL": 4291.6, "Kr–C": 4117.1, "Molière": 4732.0}, {"distance_Å": 0.45, "r²SCAN": 3027.5, "LDA": 3013.8, "PBE0": 3024.9, "ωB97M-V": 3028.4, "Hartree–Fock": 3037.2, "ZBL": 3066.8, "Kr–C": 2930.4, "Molière": 3504.9}, {"distance_Å": 0.5, "r²SCAN": 2156.4, "LDA": 2145.4, "PBE0": 2154.3, "ωB97M-V": 2157.4, "Hartree–Fock": 2163.6, "MP2": 2160.1, "CCSD(T)": 2160.0, "ZBL": 2240.9, "Kr–C": 2130.5, "Molière": 2638.9}, {"distance_Å": 0.6, "r²SCAN": 1154.8, "LDA": 1147.3, "PBE0": 1153.8, "ωB97M-V": 1156.1, "Hartree–Fock": 1161.3, "MP2": 1157.7, "CCSD(T)": 1157.8, "ZBL": 1260.6, "Kr–C": 1185.1, "Molière": 1548.7}, {"distance_Å": 0.7, "r²SCAN": 670.8, "LDA": 665.0, "PBE0": 670.5, "ωB97M-V": 672.3, "Hartree–Fock": 677.8, "ZBL": 747.3, "Kr–C": 694.8, "Molière": 938.3}, {"distance_Å": 0.8, "r²SCAN": 410.8, "LDA": 406.0, "PBE0": 410.8, "ωB97M-V": 412.3, "Hartree–Fock": 418.3, "ZBL": 460.6, "Kr–C": 423.5, "Molière": 581.1}, {"distance_Å": 0.9, "r²SCAN": 255.4, "LDA": 251.1, "PBE0": 255.8, "ωB97M-V": 257.0, "Hartree–Fock": 264.1, "MP2": 256.1, "CCSD(T)": 257.7, "ZBL": 292.6, "Kr–C": 265.7, "Molière": 365.7}, {"distance_Å": 1.0, "r²SCAN": 156.4, "LDA": 152.7, "PBE0": 156.7, "ωB97M-V": 157.6, "Hartree–Fock": 164.0, "MP2": 155.9, "CCSD(T)": 157.8, "ZBL": 190.7, "Kr–C": 170.4, "Molière": 233.1}, {"distance_Å": 1.1, "r²SCAN": 96.0, "LDA": 92.87, "PBE0": 96.29, "ωB97M-V": 96.9, "Hartree–Fock": 102.6, "MP2": 94.88, "CCSD(T)": 96.68, "ZBL": 126.9, "Kr–C": 111.0, "Molière": 150.1}, {"distance_Å": 1.2, "r²SCAN": 59.94, "LDA": 57.29, "PBE0": 60.34, "ωB97M-V": 60.75, "Hartree–Fock": 66.17, "MP2": 58.68, "CCSD(T)": 60.4, "ZBL": 86.14, "Kr–C": 73.29, "Molière": 97.44}, {"distance_Å": 1.3, "r²SCAN": 37.22, "LDA": 34.75, "PBE0": 37.78, "ωB97M-V": 38.39, "Hartree–Fock": 43.69, "MP2": 35.68, "CCSD(T)": 37.86, "ZBL": 59.49, "Kr–C": 48.86, "Molière": 63.7}, {"distance_Å": 1.4, "r²SCAN": 22.35, "LDA": 20.1, "PBE0": 22.92, "ωB97M-V": 23.43, "Hartree–Fock": 29.03, "MP2": 21.12, "CCSD(T)": 22.99, "ZBL": 41.75, "Kr–C": 32.83, "Molière": 41.9}, {"distance_Å": 1.5, "r²SCAN": 12.81, "LDA": 10.74, "PBE0": 13.38, "ωB97M-V": 13.82, "Hartree–Fock": 19.05, "MP2": 11.99, "CCSD(T)": 13.49, "ZBL": 29.72, "Kr–C": 22.2, "Molière": 27.7}, {"distance_Å": 1.6, "r²SCAN": 6.646, "LDA": 4.718, "PBE0": 7.215, "ωB97M-V": 7.598, "Hartree–Fock": 12.49, "MP2": 6.181, "CCSD(T)": 7.347, "ZBL": 21.45, "Kr–C": 15.09, "Molière": 18.39}, {"distance_Å": 1.8, "r²SCAN": 0.137, "LDA": -1.557, "PBE0": 0.684, "ωB97M-V": 1.015, "Hartree–Fock": 5.317, "MP2": 0.811, "CCSD(T)": 0.787, "ZBL": 11.57, "Kr–C": 7.066, "Molière": 8.2}, {"distance_Å": 2.0, "r²SCAN": -2.347, "LDA": -3.859, "PBE0": -1.83, "ωB97M-V": -1.492, "Hartree–Fock": 1.879, "MP2": -1.818, "CCSD(T)": -1.844, "ZBL": 6.491, "Kr–C": 3.353, "Molière": 3.702}, {"distance_Å": 2.2, "r²SCAN": -3.02, "LDA": -4.401, "PBE0": -2.528, "ωB97M-V": -2.324, "Hartree–Fock": 0.342, "MP2": -2.599, "CCSD(T)": -2.691, "ZBL": 3.757, "Kr–C": 1.608, "Molière": 1.688}], "closest_approach": {"about": "The turning point of a head-on collision with that energy in the centre-of-mass frame, by interpolating each method's energies.", "values": [{"energy_eV": 1, "distance_Å": {"r²SCAN": 1.759, "LDA": 1.694, "PBE0": 1.784, "ωB97M-V": 1.801, "Hartree–Fock": 2.086, "MP2": 1.79, "CCSD(T)": 1.789, "ZBL": 2.72, "Kr–C": 2.33, "Molière": 2.335}, "formulas'_errors_in_%_of_r²SCAN's_distance": {"ZBL": 54.6, "Kr–C": 32.5, "Molière": 32.7}, "of_the_methods_but_Hartree–Fock": {"spread_in_%_of_r²SCAN's_distance": 6.0, "against_ZBL": "all stop the atoms closer together"}}, {"energy_eV": 3, "distance_Å": {"r²SCAN": 1.689, "LDA": 1.639, "PBE0": 1.706, "ωB97M-V": 1.717, "Hartree–Fock": 1.919, "MP2": 1.698, "CCSD(T)": 1.71, "ZBL": 2.285, "Kr–C": 2.03, "Molière": 2.053}, "formulas'_errors_in_%_of_r²SCAN's_distance": {"ZBL": 35.3, "Kr–C": 20.2, "Molière": 21.6}, "of_the_methods_but_Hartree–Fock": {"spread_in_%_of_r²SCAN's_distance": 4.6, "against_ZBL": "all stop the atoms closer together"}}, {"energy_eV": 10, "distance_Å": {"r²SCAN": 1.54, "LDA": 1.51, "PBE0": 1.549, "ωB97M-V": 1.556, "Hartree–Fock": 1.653, "MP2": 1.529, "CCSD(T)": 1.551, "ZBL": 1.849, "Kr–C": 1.708, "Molière": 1.751}, "formulas'_errors_in_%_of_r²SCAN's_distance": {"ZBL": 20.1, "Kr–C": 10.9, "Molière": 13.7}, "of_the_methods_but_Hartree–Fock": {"spread_in_%_of_r²SCAN's_distance": 3.0, "against_ZBL": "all stop the atoms closer together"}}, {"energy_eV": 30, "distance_Å": {"r²SCAN": 1.343, "LDA": 1.328, "PBE0": 1.347, "ωB97M-V": 1.351, "Hartree–Fock": 1.392, "MP2": 1.334, "CCSD(T)": 1.347, "ZBL": 1.497, "Kr–C": 1.423, "Molière": 1.481}, "formulas'_errors_in_%_of_r²SCAN's_distance": {"ZBL": 11.5, "Kr–C": 5.9, "Molière": 10.2}, "of_the_methods_but_Hartree–Fock": {"spread_in_%_of_r²SCAN's_distance": 1.7, "against_ZBL": "all stop the atoms closer together"}}, {"energy_eV": 100, "distance_Å": {"r²SCAN": 1.091, "LDA": 1.085, "PBE0": 1.092, "ωB97M-V": 1.093, "Hartree–Fock": 1.106, "MP2": 1.089, "CCSD(T)": 1.093, "ZBL": 1.161, "Kr–C": 1.125, "Molière": 1.194}, "formulas'_errors_in_%_of_r²SCAN's_distance": {"ZBL": 6.4, "Kr–C": 3.1, "Molière": 9.4}, "of_the_methods_but_Hartree–Fock": {"spread_in_%_of_r²SCAN's_distance": 0.8, "against_ZBL": "all stop the atoms closer together"}}, {"energy_eV": 300, "distance_Å": {"r²SCAN": 0.866, "LDA": 0.863, "PBE0": 0.866, "ωB97M-V": 0.867, "Hartree–Fock": 0.872, "ZBL": 0.894, "Kr–C": 0.873, "Molière": 0.944}, "formulas'_errors_in_%_of_r²SCAN's_distance": {"ZBL": 3.2, "Kr–C": 0.8, "Molière": 8.9}, "of_the_methods_but_Hartree–Fock": {"spread_in_%_of_r²SCAN's_distance": 0.5, "against_ZBL": "all stop the atoms closer together"}}, {"energy_eV": 1000, "distance_Å": {"r²SCAN": 0.625, "LDA": 0.624, "PBE0": 0.625, "ωB97M-V": 0.626, "Hartree–Fock": 0.627, "ZBL": 0.643, "Kr–C": 0.631, "Molière": 0.687}, "formulas'_errors_in_%_of_r²SCAN's_distance": {"ZBL": 2.9, "Kr–C": 0.9, "Molière": 9.9}, "of_the_methods_but_Hartree–Fock": {"spread_in_%_of_r²SCAN's_distance": 0.2, "against_ZBL": "all stop the atoms closer together"}}, {"energy_eV": 3000, "distance_Å": {"r²SCAN": 0.4514, "LDA": 0.4507, "PBE0": 0.4512, "ωB97M-V": 0.4514, "Hartree–Fock": 0.4518, "ZBL": 0.4534, "Kr–C": 0.4464, "Molière": 0.4771}, "formulas'_errors_in_%_of_r²SCAN's_distance": {"ZBL": 0.5, "Kr–C": -1.1, "Molière": 5.7}, "of_the_methods_but_Hartree–Fock": {"spread_in_%_of_r²SCAN's_distance": 0.2, "against_ZBL": "all stop the atoms closer together"}}]}, "momentum_transfer_cross_section": {"about": "The classical scattering integral of 1 − cos θ over the impact area, at that energy in the centre-of-mass frame, by our own quadrature. A calculated curve counts only where it's positive, so the pair's attraction is left out. The nuclear stopping is the energy that the moving atom loses to one at rest, integrated over the impact area, and so is that area times half its loss in a head-on collision. It's for the elements' mean masses, and leaves out electronic stopping.", "values": [{"energy_eV": 100, "area_Å²": {"r²SCAN": 4.31, "LDA": 4.25, "PBE0": 4.31, "ωB97M-V": 4.32, "Hartree–Fock": 4.43, "MP2": 4.27, "CCSD(T)": 4.32, "ZBL": 4.93, "Kr–C": 4.59, "Molière": 5.1}, "formulas'_errors_in_%_of_r²SCAN's_area": {"ZBL": 14.5, "Kr–C": 6.7, "Molière": 18.5}, "nuclear_stopping": {"Ni on Te": {"energy_in_the_laboratory_eV": 146, "eV_Å²": {"r²SCAN": 271.0, "ZBL": 311.0}}, "Te on Ni": {"energy_in_the_laboratory_eV": 317, "eV_Å²": {"r²SCAN": 590.0, "ZBL": 676.0}}}}, {"energy_eV": 300, "area_Å²": {"r²SCAN": 2.79, "LDA": 2.77, "PBE0": 2.79, "ωB97M-V": 2.79, "Hartree–Fock": 2.82, "ZBL": 3.0, "Kr–C": 2.86, "Molière": 3.29}, "formulas'_errors_in_%_of_r²SCAN's_area": {"ZBL": 7.7, "Kr–C": 2.5, "Molière": 18.1}, "nuclear_stopping": {"Ni on Te": {"energy_in_the_laboratory_eV": 438, "eV_Å²": {"r²SCAN": 527.0, "ZBL": 567.0}}, "Te on Ni": {"energy_in_the_laboratory_eV": 952, "eV_Å²": {"r²SCAN": 1140.0, "ZBL": 1230.0}}}}, {"energy_eV": 1000, "area_Å²": {"r²SCAN": 1.53, "LDA": 1.52, "PBE0": 1.53, "ωB97M-V": 1.53, "Hartree–Fock": 1.53, "ZBL": 1.61, "Kr–C": 1.55, "Molière": 1.83}, "formulas'_errors_in_%_of_r²SCAN's_area": {"ZBL": 5.5, "Kr–C": 1.3, "Molière": 20.1}, "nuclear_stopping": {"Ni on Te": {"energy_in_the_laboratory_eV": 1460, "eV_Å²": {"r²SCAN": 962.0, "ZBL": 1020.0}}, "Te on Ni": {"energy_in_the_laboratory_eV": 3174, "eV_Å²": {"r²SCAN": 2090.0, "ZBL": 2210.0}}}}, {"energy_eV": 3000, "area_Å²": {"r²SCAN": 0.811, "LDA": 0.808, "PBE0": 0.81, "ωB97M-V": 0.811, "Hartree–Fock": 0.812, "ZBL": 0.836, "Kr–C": 0.808, "Molière": 0.946}, "formulas'_errors_in_%_of_r²SCAN's_area": {"ZBL": 3.1, "Kr–C": -0.3, "Molière": 16.7}, "nuclear_stopping": {"Ni on Te": {"energy_in_the_laboratory_eV": 4380, "eV_Å²": {"r²SCAN": 1530.0, "ZBL": 1580.0}}, "Te on Ni": {"energy_in_the_laboratory_eV": 9522, "eV_Å²": {"r²SCAN": 3330.0, "ZBL": 3430.0}}}}]}, "electronic_states": {"about": "In r²SCAN. The screening is the energy as a share of the bare nuclei's repulsion. The spin is the excess of electrons with one spin over those with the other, or 2S. Where S² is well over S(S + 1), the determinant mixes several spin states, and its spin needn't be the true ground state's. Other methods' spins are given where their lowest configuration's differs. A dipole is positive if the second atom's end is. The next configuration's energy is over the lowest's, and is given only where one that was run lies within 1 eV. It has to differ in its numbers of σ, π, δ or φ electrons, or of doubly filled orbitals.", "values": [{"distance_Å": 0.3, "screening": 0.129, "electrons": "31 σ, 33 π, 12 δ, 4 φ", "spin": 2, "S²": 2.0, "highest_filled_level_eV": -2.74, "dipole_D": -1.57, "spin_in_other_methods": {"MP2": 0, "CCSD(T)": 0}, "next_configuration_eV": 0.58, "starts_tried": 19}, {"distance_Å": 0.35, "screening": 0.101, "electrons": "30 σ, 36 π, 12 δ, 2 φ", "spin": 0, "S²": 1.0, "highest_filled_level_eV": -3.35, "dipole_D": 1.49, "spin_in_other_methods": {"LDA": 2, "PBE0": 2, "ωB97M-V": 2, "Hartree–Fock": 2}, "next_configuration_eV": 0.91, "starts_tried": 22}, {"distance_Å": 0.4, "screening": 0.0807, "electrons": "31 σ, 36 π, 12 δ, 1 φ", "spin": 2, "S²": 2.0, "highest_filled_level_eV": -3.42, "dipole_D": 0.86, "spin_in_other_methods": {"LDA": 0, "PBE0": 0, "ωB97M-V": 0, "Hartree–Fock": 0}, "next_configuration_eV": 0.34, "starts_tried": 14}, {"distance_Å": 0.45, "screening": 0.065, "electrons": "32 σ, 36 π, 12 δ", "spin": 0, "S²": 0.0, "highest_filled_level_eV": -7.29, "dipole_D": -1.07, "starts_tried": 7}, {"distance_Å": 0.5, "screening": 0.0514, "electrons": "32 σ, 36 π, 12 δ", "spin": 0, "S²": 0.0, "highest_filled_level_eV": -7.17, "dipole_D": -0.93, "starts_tried": 5}, {"distance_Å": 0.6, "screening": 0.033, "electrons": "32 σ, 36 π, 12 δ", "spin": 0, "S²": 0.0, "highest_filled_level_eV": -6.72, "dipole_D": -1.6, "starts_tried": 5}, {"distance_Å": 0.7, "screening": 0.0224, "electrons": "32 σ, 36 π, 12 δ", "spin": 0, "S²": 0.0, "highest_filled_level_eV": -6.93, "dipole_D": -0.68, "starts_tried": 5}, {"distance_Å": 0.8, "screening": 0.0157, "electrons": "32 σ, 36 π, 12 δ", "spin": 0, "S²": 0.0, "highest_filled_level_eV": -6.47, "dipole_D": 0.52, "starts_tried": 5}, {"distance_Å": 0.9, "screening": 0.011, "electrons": "32 σ, 36 π, 12 δ", "spin": 0, "S²": 0.0, "highest_filled_level_eV": -6.82, "dipole_D": -0.78, "starts_tried": 8}, {"distance_Å": 1.0, "screening": 0.00746, "electrons": "32 σ, 36 π, 12 δ", "spin": 0, "S²": 0.0, "highest_filled_level_eV": -6.05, "dipole_D": -1.64, "starts_tried": 8}, {"distance_Å": 1.1, "screening": 0.00504, "electrons": "32 σ, 36 π, 12 δ", "spin": 0, "S²": 0.0, "highest_filled_level_eV": -5.66, "dipole_D": -1.24, "next_configuration_eV": 0.74, "starts_tried": 8}, {"distance_Å": 1.2, "screening": 0.00343, "electrons": "33 σ, 35 π, 12 δ", "spin": 2, "S²": 2.01, "highest_filled_level_eV": -5.29, "dipole_D": 0.23, "spin_in_other_methods": {"PBE0": 0, "ωB97M-V": 0, "Hartree–Fock": 0, "MP2": 0, "CCSD(T)": 0}, "next_configuration_eV": 0.12, "starts_tried": 34}, {"distance_Å": 1.3, "screening": 0.00231, "electrons": "34 σ, 34 π, 12 δ", "spin": 2, "S²": 2.01, "highest_filled_level_eV": -5.27, "dipole_D": -0.24, "next_configuration_eV": 0.25, "starts_tried": 33}, {"distance_Å": 1.4, "screening": 0.00149, "electrons": "34 σ, 34 π, 12 δ", "spin": 2, "S²": 2.01, "highest_filled_level_eV": -5.68, "dipole_D": -0.87, "next_configuration_eV": 1.0, "starts_tried": 32}, {"distance_Å": 1.5, "screening": 0.000917, "electrons": "34 σ, 34 π, 12 δ", "spin": 2, "S²": 2.01, "highest_filled_level_eV": -5.64, "dipole_D": -1.29, "spin_in_other_methods": {"MP2": 0}, "next_configuration_eV": 1.0, "starts_tried": 34}, {"distance_Å": 1.6, "screening": 0.000507, "electrons": "34 σ, 34 π, 12 δ", "spin": 2, "S²": 2.01, "highest_filled_level_eV": -5.56, "dipole_D": -1.59, "spin_in_other_methods": {"MP2": 0}, "starts_tried": 36}, {"distance_Å": 1.8, "screening": 1.18e-05, "electrons": "34 σ, 34 π, 12 δ", "spin": 2, "S²": 2.01, "highest_filled_level_eV": -5.42, "dipole_D": -2.1, "next_configuration_eV": 0.91, "starts_tried": 39}, {"distance_Å": 2.0, "screening": -0.000224, "electrons": "34 σ, 34 π, 12 δ", "spin": 2, "S²": 2.02, "highest_filled_level_eV": -5.24, "dipole_D": -2.6, "next_configuration_eV": 0.56, "starts_tried": 38}, {"distance_Å": 2.2, "screening": -0.000317, "electrons": "34 σ, 34 π, 12 δ", "spin": 2, "S²": 2.02, "highest_filled_level_eV": -5.2, "dipole_D": -3.07, "spin_in_other_methods": {"Hartree–Fock": 4}, "next_configuration_eV": 0.32, "starts_tried": 35}]}, "convergence_with_the_basis": [{"distance_Å": 0.45, "r²SCAN_eV": {"double_zeta": 3073.8, "triple_zeta": 3027.5, "quadruple_zeta": 3016.9}, "triple_over_quadruple_in_%": 0.4}, {"distance_Å": 0.9, "r²SCAN_eV": {"double_zeta": 259.4, "triple_zeta": 255.4, "quadruple_zeta": 254.9}, "triple_over_quadruple_in_%": 0.2}, {"distance_Å": 1.3, "r²SCAN_eV": {"double_zeta": 37.78, "triple_zeta": 37.22, "quadruple_zeta": 37.11}, "triple_over_quadruple_in_%": 0.3}, {"distance_Å": 1.6, "r²SCAN_eV": {"double_zeta": 6.873, "triple_zeta": 6.646, "quadruple_zeta": 6.611}, "triple_over_quadruple_in_%": 0.5}], "against_VASP": {"about": "How close VASP's PAW files can come. These are other runs than those above: r²SCAN without spin and with Fermi smearing of 0.3 eV, for the pair and its atoms, so that both codes treat spin and occupations alike. The values are free energies. VASP had its PBE-made files, a cubic box of 11 Å and the stated cutoff. Its error is against PySCF with all electrons, and includes those of its frozen cores, its overlapping spheres, its cutoff and its box, and that of PySCF's basis. The box's reached 3.5% in tests with Cs, at 3 eV. VASP's error is given as a percentage only where the all-electron repulsion is over 3 eV. A null is a run that didn't converge or finish, as VASP's may not where its spheres overlap far.", "values": [{"distance_Å": 1.0, "all_electrons_eV": 156.1, "VASP_eV": {"Ni and Te at 400 eV": 26.59, "Ni_pv and Te at 400 eV": 26.27, "Ni_sv_GW and Te_sv_GW at 900 eV": 152.1}, "error_in_%": {"Ni and Te at 400 eV": -83.0, "Ni_pv and Te at 400 eV": -83.2, "Ni_sv_GW and Te_sv_GW at 900 eV": -2.5}}, {"distance_Å": 1.1, "all_electrons_eV": 95.53, "VASP_eV": {"Ni and Te at 400 eV": 22.27, "Ni_pv and Te at 400 eV": 23.92, "Ni_sv_GW and Te_sv_GW at 900 eV": 93.57}, "error_in_%": {"Ni and Te at 400 eV": -76.7, "Ni_pv and Te at 400 eV": -75.0, "Ni_sv_GW and Te_sv_GW at 900 eV": -2.0}}, {"distance_Å": 1.2, "all_electrons_eV": 59.24, "VASP_eV": {"Ni and Te at 400 eV": 20.26, "Ni_pv and Te at 400 eV": 23.21, "Ni_sv_GW and Te_sv_GW at 900 eV": 59.42}, "error_in_%": {"Ni and Te at 400 eV": -65.8, "Ni_pv and Te at 400 eV": -60.8, "Ni_sv_GW and Te_sv_GW at 900 eV": 0.3}}, {"distance_Å": 1.3, "all_electrons_eV": 36.66, "VASP_eV": {"Ni and Te at 400 eV": 17.79, "Ni_pv and Te at 400 eV": 20.58, "Ni_sv_GW and Te_sv_GW at 900 eV": 37.23}, "error_in_%": {"Ni and Te at 400 eV": -51.5, "Ni_pv and Te at 400 eV": -43.9, "Ni_sv_GW and Te_sv_GW at 900 eV": 1.5}}, {"distance_Å": 1.4, "all_electrons_eV": 22.0, "VASP_eV": {"Ni and Te at 400 eV": 13.84, "Ni_pv and Te at 400 eV": 15.81, "Ni_sv_GW and Te_sv_GW at 900 eV": 22.34}, "error_in_%": {"Ni and Te at 400 eV": -37.1, "Ni_pv and Te at 400 eV": -28.2, "Ni_sv_GW and Te_sv_GW at 900 eV": 1.5}}, {"distance_Å": 1.5, "all_electrons_eV": 12.49, "VASP_eV": {"Ni and Te at 400 eV": 9.283, "Ni_pv and Te at 400 eV": 10.43, "Ni_sv_GW and Te_sv_GW at 900 eV": 12.61}, "error_in_%": {"Ni and Te at 400 eV": -25.7, "Ni_pv and Te at 400 eV": -16.5, "Ni_sv_GW and Te_sv_GW at 900 eV": 0.9}}, {"distance_Å": 1.6, "all_electrons_eV": 6.333, "VASP_eV": {"Ni and Te at 400 eV": 5.181, "Ni_pv and Te at 400 eV": 5.701, "Ni_sv_GW and Te_sv_GW at 900 eV": 6.362}, "error_in_%": {"Ni and Te at 400 eV": -18.2, "Ni_pv and Te at 400 eV": -10.0, "Ni_sv_GW and Te_sv_GW at 900 eV": 0.5}}, {"distance_Å": 1.8, "all_electrons_eV": -0.178, "VASP_eV": {"Ni and Te at 400 eV": -0.32, "Ni_pv and Te at 400 eV": -0.306, "Ni_sv_GW and Te_sv_GW at 900 eV": -0.177}}, {"distance_Å": 2.0, "all_electrons_eV": -2.683, "VASP_eV": {"Ni and Te at 400 eV": -2.711, "Ni_pv and Te at 400 eV": -2.731, "Ni_sv_GW and Te_sv_GW at 900 eV": -2.682}}, {"distance_Å": 2.2, "all_electrons_eV": -3.397, "VASP_eV": {"Ni and Te at 400 eV": -3.391, "Ni_pv and Te at 400 eV": -3.404, "Ni_sv_GW and Te_sv_GW at 900 eV": -3.39}}]}, "notes_on_the_results": {"doubts": ["The free Ni atom was run several times, for different pairs, and ended in determinants within 0.001 eV of each other, which differ in how its open shell is filled. Their highest filled levels run from -5.02 to -4.99 eV, so that level is unsure by 0.6%.", "At 1.8, 2, 2.2 Å a coupled-cluster amplitude is over 0.25, so one determinant describes the pair poorly, and MP2 and CCSD(T) are less sure there.", "At 1.5 Å MP2 is over 1.5 eV and over 10% from CCSD(T), so its second order isn't enough there."]}, "run_times": ["a free atom's levels in PySCF, in r²SCAN and then Hartree–Fock, to choose its frozen core, 2 runs (1 atoms): 5 to 14 s each on 16 vCPUs (AMD EPYC).", "all-electron runs of a free atom in PySCF: a search of its configurations in r²SCAN, and then LDA, PBE0, ωB97M-V, Hartree–Fock, MP2 and CCSD(T), 2 runs (1 atoms): 67 to 200 s each on 16 vCPUs (AMD EPYC).", "all-electron runs of the pair at each distance in PySCF: a search of its configurations in r²SCAN, and then LDA, PBE0, ωB97M-V, Hartree–Fock, MP2 and CCSD(T) (2 atoms): 3,885 s on 32 vCPUs (AMD EPYC).", "a search of the pair's configurations, in all-electron Hartree–Fock in PySCF (2 atoms): 4,202 s on 16 vCPUs (AMD EPYC).", "all-electron runs of a free atom in PySCF, from each high-spin filling of its s and d orbitals: r²SCAN, LDA, PBE0, ωB97M-V, Hartree–Fock, MP2 and CCSD(T) (1 atoms): 191 s on 16 vCPUs (AMD EPYC).", "all-electron r²SCAN single points without spin in PySCF, of the pair and its atoms (2 atoms): 246 s on 16 vCPUs (AMD EPYC)."]}